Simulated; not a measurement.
{"formula": "Y3PtIn3Si2", "space_group": "P-62m", "property": "orbital make-up of the electronic states", "method": {"name": "r²SCAN, with Löwdin's projections of the states", "program": "our DFT code", "known_error": "In our tests on 61 crystals, our DFT code and VASP agreed within 0.05 eV on a centre and 1 point on a share nine times in ten, but another choice of orbitals often changes a share by 10 to 60% of itself, and typically moves a centre by 0.1 eV, or by 0.3 for an early metal's d and 0.7 for a metal's p."}, "notes": ["Our DFT code projects the states on free atoms' orbitals, made orthogonal by Löwdin's method, and our own script averages over energy, so counts and shares are approximate.", "A shell's centre is the mean energy of the middle 80% of its filled states, over all its element's atoms, and its marks are the means around their 10% and 90% points. Its count includes its share of the bonds, so a formally empty shell has one too.", "Energies are from the Fermi level, and states are counted down to −12 eV, or −17 for Y 4d, In 5s, In 5p and Si 3p. A shell may have gaps between its marks, so its centre is a mean and needn't be a level. Weight in a distant band can pull a mark far out, and the centre too.", "Densities of states are of both spins, and are converged to about 5%, except beside narrow peaks and in dips. Those at the Fermi level are averaged over about 0.1 eV, so beside a steep edge they take in its tail.", "The rest of the states lies in shells that aren't named, such as most elements' outer s, or in no orbital, as between the atoms. Most metals' empty p shells aren't projected on, so their neighbours' counts and shares take in part of that weight.", "The d shell of Y is wide enough to take in part of the neighbours' states, so its weight in the filled states and at the Fermi level can be too high.", "These states are calculated without spin–orbit coupling, which would split In 5p and Pt 5d."], "values": {"filled_shells": {"Y 4d": {"electrons_per_atom": 2.2, "centre_eV": -2.76, "lower_mark_eV": -7.2, "upper_mark_eV": -0.4}, "Pt 5d": {"electrons_per_atom": 9.0, "centre_eV": -4.07, "lower_mark_eV": -5.2, "upper_mark_eV": -2.8}, "In 5s": {"electrons_per_atom": 1.0, "centre_eV": -6.87, "lower_mark_eV": -9.7, "upper_mark_eV": -2.5}, "In 5p": {"electrons_per_atom": 2.2, "centre_eV": -3.9, "lower_mark_eV": -8.4, "upper_mark_eV": -1.1}, "Si 3p": {"electrons_per_atom": 3.0, "centre_eV": -3.2, "lower_mark_eV": -6.3, "upper_mark_eV": -1.6}}, "states_at_the_fermi_level_per_eV_per_atom": 0.48, "mean_states_per_eV_per_atom_in_ranges_from_the_fermi_level": {"−1.5 to 0 eV": 0.29, "−0.3 to 0 eV": 0.41, "0 to 0.3 eV": 0.5, "0 to 1.5 eV": 0.59}, "shares_at_the_fermi_level_percent": {"Y 4d": 46, "In 5p": 19, "Pt 5d": 10, "Si 3p": 9, "In 5s": 6, "the rest": 9}, "states_at_the_fermi_level_per_eV_per_atom_of_its_element": {"Y 4d": 0.66, "Pt 5d": 0.41, "In 5s": 0.092, "In 5p": 0.28, "Si 3p": 0.19}}, "structure": {"cell": {"a": 7.233, "c": 4.307}, "sites": [["Y", "3f", 0.41, 0, 0], ["Pt", "1a", 0, 0, 0], ["In", "3g", 0.7516, 0, 0.5], ["Si", "2d", "1/3", "2/3", 0.5]], "relaxed_in": "r²SCAN", "starting_structure": "a calculated one from the Alexandria database"}, "ground_state": {"method": "r²SCAN", "program": "our DFT code", "energy_above_hull_meV_per_atom": 80, "magnetic_order": "none"}, "notes_on_the_results": {"notes": ["Within 1.5 eV of the Fermi level the density of states, per eV and atom and averaged over about 0.1 eV, is highest (0.94) at +1.05 eV. It stays above half of that from +0.63 to +1.43 eV. Within 1.5 eV of the Fermi level it is lowest (0.16) at −0.90 eV."]}, "run_times": {"this_property": ["Our DFT code, r²SCAN single point with density of states (9 atoms, 288 k-points, 1,815-point k-mesh for the density of states): 30 s on 16 vCPUs (Intel Xeon)."]}}